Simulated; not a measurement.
{"formula": "Sc3MoRu4", "space_group": "P4/mmm", "property": "orbital make-up of the electronic states", "method": {"name": "r²SCAN, with Löwdin's projections of the states", "program": "our DFT code", "known_error": "In our tests on 61 crystals, our DFT code and VASP agreed within 0.05 eV on a centre and 1 point on a share nine times in ten, but another choice of orbitals often changes a share by 10 to 60% of itself, and typically moves a centre by 0.1 eV, or by 0.3 for an early metal's d and 0.7 for a metal's p."}, "notes": ["Our DFT code projects the states on free atoms' orbitals, made orthogonal by Löwdin's method, and our own script averages over energy, so counts and shares are approximate.", "A shell's centre is the mean energy of the middle 80% of its filled states, over all its element's atoms, and its marks are the means around their 10% and 90% points. Its count includes its share of the bonds, so a formally empty shell has one too.", "Energies are from the Fermi level, and states are counted down to −12 eV, or −17 for Sc 3d and Mo 4d. A shell may have gaps between its marks, so its centre is a mean and needn't be a level. Weight in a distant band can pull a mark far out, and the centre too.", "Densities of states are of both spins, and are converged to about 5%, except beside narrow peaks and in dips. Those at the Fermi level are averaged over about 0.1 eV, so beside a steep edge they take in its tail.", "The rest of the states lies in shells that aren't named, such as most elements' outer s, or in no orbital, as between the atoms. Most metals' empty p shells aren't projected on, so their neighbours' counts and shares take in part of that weight.", "The d shell of Sc is wide enough to take in part of the neighbours' states, so its weight in the filled states and at the Fermi level can be too high."], "values": {"filled_shells": {"Sc 3d": {"electrons_per_atom": 1.8, "centre_eV": -2.05, "lower_mark_eV": -3.6, "upper_mark_eV": -0.6}, "Mo 4d": {"electrons_per_atom": 5.0, "centre_eV": -3.45, "lower_mark_eV": -5.0, "upper_mark_eV": -0.9}, "Ru 4d": {"electrons_per_atom": 7.4, "centre_eV": -2.31, "lower_mark_eV": -4.1, "upper_mark_eV": -0.9}}, "states_at_the_fermi_level_per_eV_per_atom": 0.41, "mean_states_per_eV_per_atom_in_ranges_from_the_fermi_level": {"−1.5 to 0 eV": 1.0, "−0.3 to 0 eV": 0.45, "0 to 0.3 eV": 0.46, "0 to 1.5 eV": 0.7}, "shares_at_the_fermi_level_percent": {"Ru 4d": 38, "Sc 3d": 23, "Mo 4d": 21, "the rest": 19}, "states_at_the_fermi_level_per_eV_per_atom_of_its_element": {"Sc 3d": 0.25, "Mo 4d": 0.68, "Ru 4d": 0.31}}, "structure": {"cell": {"a": 3.15, "c": 12.789}, "sites": [["Sc", "1a", 0, 0, 0], ["Sc", "2g", 0, 0, 0.2468], ["Mo", "1b", 0, 0, 0.5], ["Ru", "2h", 0.5, 0.5, 0.1277], ["Ru", "2h", 0.5, 0.5, 0.3847]], "relaxed_in": "r²SCAN", "starting_structure": "a calculated one from the Alexandria database"}, "ground_state": {"method": "r²SCAN", "program": "our DFT code", "energy_above_hull_meV_per_atom": 60, "magnetic_order": "none"}, "notes_on_the_results": {"notes": ["Within 1.5 eV of the Fermi level the density of states, per eV and atom and averaged over about 0.1 eV, is highest (1.60) at the lower end of that range. Within 1.5 eV of the Fermi level it is lowest (0.41) at +0.05 eV.", "The remaining notes are on the crystal's structure and ground state.", "The crystal lies 60 meV per atom above another structure of this formula, one built by analogy with a form of CeSc₃Ru₄, in space group R-3m."]}, "run_times": {"this_property": ["Our DFT code, r²SCAN single point with density of states (8 atoms, 363 k-points, 2,646-point k-mesh for the density of states): 26 s on 16 vCPUs (Intel Xeon)."]}}